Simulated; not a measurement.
{"material": "amorphous SiO₂/largely crystalline HfO₂ with an oxide layer of 50% Ca and 50% Sr", "family": "dipole layers between amorphous silica and largely crystalline hafnia", "design": {"dopant": "Sr", "codopant": "Ca", "share": 50}, "added_cations_1e14_per_cm2": {"Ca": 3.63, "Sr": 3.63}, "method": "Learned potentials made this structure. NEP89 quenched the two films, and PET-MAD relaxed them, and then, with every mass set to 25 u, melted the middle of the stack at 5000 K, held it at 3200 K for 4.5 ps, cooled it to 1400 K in 9 ps and then to 100 K, and relaxed it. r²SCAN at 500 eV (PAW, Γ point, dipole correction) then relaxed it for up to 12 steps, towards 0.12 eV/Å. Atoms tagged 0 stayed where the potentials put them, and those tagged 2 moved as one body. The undoped stacks' and crystalline oxides' values were calculated beforehand in the DFT code, with the same PAW files. A threshold shift is the vacuum step of a blank, which is the same stack with a layer of HfO₂, less this stack's.", "check_against_measurements": "This method missed its check: for six elements, differences between mean shifts were 0.32 V off, where 0.25 was allowed and predicting no change gives 0.44. That supports a large change's direction, and not its size. The other quantities are unchecked. No measured shift was compared for Ca. Measured with Sr alone, in other stacks: the most negative of five caps of unknown dose (Kirsch et al., Applied Physics Letters, 2008), whose shifts were 0.25 to 0.6 V in size (Sivasubramani et al., VLSI Symposium 2007).", "limits": "There is no silicon channel, gate metal or fixed charge, and the layer was put at the interface by hand. The potentials have no explicit long-range electrostatics. PET-MAD's energies favour large dipoles more than r²SCAN's do, so it probably exaggerates differences between layers. The slab's free faces can set its gap. The melt's height is fixed by an assumed volume for each oxide, which the added thickness mostly repeats.", "note": "This is one small glass. Its step scatters from glass to glass by 0.6 to 1.2 V, depending on the layer, so only the mean of many is a prediction. A state's shares are as the DFT code divides it among the atoms, and another division would give other shares.", "zero_of_the_shifts": "The blank only adds HfO₂ to HfO₂, which should shift nothing, yet its vacuum step lies 0.26 ± 0.05 V from that of the stack with no layer, for an unknown cause. So the zero of these shifts is unsure by about that much, and those from the blank were mostly more negative than the measured ones.", "threshold_shift_of_all_cells_V": {"mean": -1.178, "standard_error": 0.075, "cells": 127, "mean_from_the_stack_with_no_layer": -0.917}, "r2SCAN": {"vacuum_step_hafnia_less_silica_eV": -0.831, "slab_gap_eV": 3.896, "highest_filled_state_shares": {"O": 0.92, "Si": 0.0, "Hf": 0.0, "Sr": 0.06, "Ca": 0.01}, "lowest_empty_state_shares": {"O": 0.4, "Si": 0.0, "Hf": 0.6, "Sr": 0.0, "Ca": 0.0}, "threshold_shift_V": -0.459, "largest_force_left_eV_per_angstrom": 0.105, "dopants": {"Ca": {"effective_coordination_number": 4.65, "oxygen_bond_angstrom": 2.346, "share_of_its_oxygens_on_Si": 0.37, "share_of_its_oxygens_on_Hf": 0.68}, "Sr": {"effective_coordination_number": 4.83, "oxygen_bond_angstrom": 2.509, "share_of_its_oxygens_on_Si": 0.72, "share_of_its_oxygens_on_Hf": 0.39}}, "Si_O_Si_bridges": 43, "oxygens_on_one_Si": 10, "O_O_bonds": 0}, "structure_from_the_learned_potentials": {"cell_angstrom": [10.5, 10.5, 29.0], "elements": "O Si O Si O O O Si Si Si Si O O O O O O O Si O O O O O O O O Si Si O O O Si Si Si Si O O O O O Si O Si Si O O Si O O O Si Si Si O O Si O O O O O O O O O O Si Si O O Si O O O Hf Hf O O O O Hf Hf O O Hf O O O Hf Hf O Hf O O O O O O Hf Hf Hf O Hf Hf O O O O O O O O O Hf Hf Hf O O O O Hf Hf O O O Hf O O Hf O Hf Hf O Hf O O O O Hf O O O O O O O O O Sr O Ca Sr Sr Ca Ca O O Sr Ca", "tags": "0001110010001000011100110010001011000011000011100001111111001111101111101221112211222212211111211122221112111111111222212222221111212121221222221111111111111111", "positions_angstrom": [[5.39, 8.342, 5.853], [2.246, 3.444, 5.936], [2.34, 6.485, 7.92], [2.433, 9.03, 11.462], [9.104, 5.484, 10.65], [3.651, 8.532, 12.427], [1.194, 2.421, 5.219], [0.856, 8.887, 6.435], [7.657, 4.895, 10.086], [4.861, 2.137, 6.551], [2.404, 6.354, 6.291], [0.125, 1.775, 7.544], [9.577, 9.344, 10.463], [1.341, 10.381, 5.997], [5.27, 7.155, 8.168], [6.27, 3.005, 6.563], [5.158, 4.375, 8.411], [3.3, 3.714, 10.018], [1.548, 1.346, 11.222], [6.309, 8.39, 13.021], [3.773, 2.955, 5.644], [7.704, 4.504, 8.447], [5.38, 0.073, 11.934], [3.65, 4.699, 12.523], [3.962, 6.274, 5.923], [1.108, 8.76, 8.032], [2.491, 8.026, 10.153], [6.443, 4.4, 7.416], [5.823, 9.786, 6.466], [7.312, 9.922, 5.877], [7.372, 0.302, 10.23], [1.628, 7.661, 5.696], [7.93, 3.189, 12.588], [6.355, 1.148, 11.174], [0.986, 2.712, 8.524], [5.941, 8.342, 9.024], [6.418, 5.698, 6.424], [5.719, 9.681, 8.095], [2.604, 0.093, 11.185], [0.182, 0.75, 11.865], [4.353, 1.982, 8.102], [0.433, 1.247, 6.04], [5.031, 0.62, 5.993], [8.786, 10.09, 6.43], [10.132, 9.74, 11.955], [5.203, 8.415, 10.455], [9.122, 9.448, 13.13], [1.553, 7.498, 8.934], [9.752, 8.802, 6.167], [9.444, 0.815, 5.578], [1.853, 4.984, 5.601], [2.118, 4.149, 12.409], [0.116, 5.168, 10.188], [6.959, 3.376, 15.316], [1.903, 2.59, 12.128], [1.743, 4.526, 13.977], [5.23, 8.953, 12.025], [5.494, 2.224, 10.349], [0.121, 3.906, 9.171], [8.699, 10.322, 8.045], [7.542, 8.317, 9.267], [6.576, 5.944, 10.555], [7.267, 1.649, 12.46], [0.38, 6.608, 9.492], [1.421, 1.694, 9.671], [2.088, 3.343, 7.535], [1.187, 5.076, 11.406], [8.331, 9.734, 9.494], [4.513, 3.045, 9.299], [7.602, 3.572, 11.03], [6.95, 3.92, 13.732], [5.295, 6.881, 6.566], [8.809, 0.88, 18.718], [7.687, 0.546, 23.777], [7.359, 9.296, 21.964], [1.666, 7.558, 18.126], [5.155, 2.329, 19.597], [3.132, 6.169, 18.545], [10.128, 0.551, 23.726], [4.83, 9.302, 21.768], [2.066, 7.711, 16.227], [7.324, 4.575, 18.206], [0.997, 4.046, 22.252], [2.436, 4.044, 23.779], [4.878, 7.55, 23.726], [8.833, 5.796, 23.352], [8.952, 3.791, 19.204], [7.687, 4.046, 23.781], [2.11, 2.296, 21.965], [10.09, 2.159, 19.571], [7.235, 0.554, 17.202], [0.547, 7.406, 19.98], [4.76, 5.74, 19.637], [6.042, 0.578, 20.214], [2.437, 0.545, 23.779], [2.408, 0.483, 16.405], [7.661, 1.939, 15.5], [1.087, 2.285, 18.183], [7.359, 2.297, 21.965], [3.582, 5.795, 23.354], [3.582, 9.294, 23.352], [6.247, 4.047, 22.254], [2.932, 3.641, 16.508], [10.011, 5.621, 19.63], [1.963, 0.28, 18.299], [2.109, 9.296, 21.964], [3.85, 0.985, 18.814], [5.587, 7.577, 20.11], [5.397, 3.459, 15.734], [6.444, 2.505, 18.097], [5.73, 5.78, 17.921], [6.168, 4.2, 20.101], [0.803, 0.531, 20.117], [3.673, 2.221, 14.223], [2.126, 4.112, 18.272], [0.996, 0.546, 22.253], [8.833, 2.296, 23.354], [10.128, 4.051, 23.723], [10.082, 2.303, 21.768], [8.359, 6.239, 18.807], [7.688, 7.546, 23.778], [0.997, 7.546, 22.251], [8.832, 9.296, 23.353], [2.437, 7.544, 23.777], [10.081, 9.305, 21.767], [10.081, 5.805, 21.767], [4.966, 9.455, 19.542], [8.265, 9.874, 16.079], [0.869, 4.041, 20.121], [3.989, 1.641, 15.978], [2.109, 5.794, 21.964], [3.816, 4.289, 14.625], [6.247, 7.546, 22.253], [0.562, 9.3, 17.917], [6.246, 0.545, 22.252], [3.71, 3.82, 19.46], [7.36, 5.795, 21.966], [10.128, 7.551, 23.723], [3.131, 8.955, 18.726], [3.582, 2.295, 23.354], [4.832, 2.302, 21.77], [4.877, 4.05, 23.725], [4.878, 0.547, 23.725], [4.831, 5.804, 21.769], [9.392, 3.471, 13.078], [0.672, 5.588, 17.907], [1.007, 8.775, 12.219], [10.167, 6.832, 14.377], [6.198, 9.476, 18.066], [10.383, 9.088, 15.446], [5.541, 0.439, 15.919], [7.163, 10.455, 14.161], [10.1, 4.558, 15.118], [4.227, 5.869, 10.435], [9.515, 9.319, 19.56], [4.548, 7.377, 16.642], [4.052, 6.188, 14.95], [7.822, 4.432, 16.246], [8.33, 6.976, 12.752], [1.961, 6.909, 14.143]]}, "structure_after_r2SCAN": {"cell_angstrom": [10.5, 10.5, 29.0], "elements": "O Si O Si O O O Si Si Si Si O O O O O O O Si O O O O O O O O Si Si O O O Si Si Si Si O O O O O Si O Si Si O O Si O O O Si Si Si O O Si O O O O O O O O O O Si Si O O Si O O O Hf Hf O O O O Hf Hf O O Hf O O O Hf Hf O Hf O O O O O O Hf Hf Hf O Hf Hf O O O O O O O O O Hf Hf Hf O O O O Hf Hf O O O Hf O O Hf O Hf Hf O Hf O O O O Hf O O O O O O O O O Sr O Ca Sr Sr Ca Ca O O Sr Ca", "tags": "0001110010001000011100110010001011000011000011100001111111001111101111101221112211222212211111211122221112111111111222212222221111212121221222221111111111111111", "positions_angstrom": [[5.39, 8.342, 5.853], [2.246, 3.444, 5.936], [2.34, 6.485, 7.92], [2.359, 9.02, 11.474], [9.084, 5.483, 10.632], [3.587, 8.519, 12.414], [1.194, 2.421, 5.219], [0.856, 8.887, 6.435], [7.658, 4.843, 10.087], [4.861, 2.137, 6.551], [2.404, 6.354, 6.291], [0.125, 1.775, 7.544], [9.566, 9.277, 10.409], [1.341, 10.381, 5.997], [5.27, 7.155, 8.168], [6.27, 3.005, 6.563], [5.158, 4.375, 8.411], [3.289, 3.708, 10.004], [1.452, 1.318, 11.192], [6.195, 8.339, 13.009], [3.773, 2.955, 5.644], [7.704, 4.504, 8.447], [5.326, 0.045, 11.892], [3.516, 4.625, 12.548], [3.962, 6.274, 5.923], [1.108, 8.76, 8.032], [2.456, 8.02, 10.169], [6.443, 4.4, 7.416], [5.823, 9.786, 6.466], [7.312, 9.922, 5.877], [7.331, 0.238, 10.2], [1.628, 7.661, 5.696], [7.934, 3.094, 12.533], [6.321, 1.106, 11.128], [0.986, 2.712, 8.524], [5.941, 8.342, 9.024], [6.418, 5.698, 6.424], [5.719, 9.681, 8.095], [2.528, 0.081, 11.21], [0.078, 0.7, 11.792], [4.353, 1.982, 8.102], [0.433, 1.247, 6.04], [5.031, 0.62, 5.993], [8.786, 10.09, 6.43], [10.051, 9.687, 11.915], [5.183, 8.384, 10.442], [8.987, 9.4, 13.04], [1.553, 7.498, 8.934], [9.752, 8.802, 6.167], [9.444, 0.815, 5.578], [1.853, 4.984, 5.601], [1.977, 4.124, 12.408], [0.093, 5.188, 10.159], [6.768, 3.265, 15.178], [1.727, 2.597, 12.057], [1.533, 4.503, 13.943], [5.151, 8.931, 11.999], [5.486, 2.218, 10.336], [0.121, 3.906, 9.171], [8.699, 10.322, 8.045], [7.537, 8.273, 9.24], [6.562, 5.85, 10.621], [7.24, 1.577, 12.404], [0.348, 6.614, 9.441], [1.416, 1.655, 9.636], [2.088, 3.343, 7.535], [1.159, 5.126, 11.38], [8.318, 9.695, 9.468], [4.506, 3.048, 9.291], [7.675, 3.479, 10.96], [6.916, 3.842, 13.62], [5.295, 6.881, 6.566], [8.372, 0.739, 18.585], [7.226, 0.399, 23.591], [6.898, 9.149, 21.778], [1.298, 7.43, 17.967], [4.731, 2.193, 19.409], [2.689, 6.012, 18.459], [9.667, 0.404, 23.54], [4.369, 9.155, 21.582], [1.793, 7.629, 16.108], [6.916, 4.448, 18.057], [0.535, 3.899, 22.067], [1.975, 3.897, 23.593], [4.416, 7.403, 23.54], [8.372, 5.649, 23.167], [8.514, 3.664, 19.088], [7.226, 3.899, 23.595], [1.648, 2.149, 21.779], [9.66, 2.028, 19.393], [6.835, 0.404, 17.068], [0.127, 7.266, 19.798], [4.343, 5.583, 19.467], [5.583, 0.429, 20.016], [1.976, 0.398, 23.593], [1.995, 0.355, 16.196], [7.392, 1.8, 15.405], [0.644, 2.166, 17.98], [6.898, 2.15, 21.78], [3.12, 5.648, 23.168], [3.121, 9.147, 23.167], [5.785, 3.9, 22.068], [2.686, 3.505, 16.467], [9.597, 5.492, 19.442], [1.55, 0.178, 18.098], [1.648, 9.149, 21.778], [3.441, 0.928, 18.497], [5.163, 7.431, 19.926], [5.204, 3.374, 15.546], [6.022, 2.362, 17.915], [5.316, 5.636, 17.754], [5.75, 4.05, 19.917], [0.38, 0.404, 19.922], [3.339, 2.179, 14.167], [1.728, 3.981, 18.16], [0.534, 0.399, 22.067], [8.372, 2.149, 23.168], [9.667, 3.904, 23.537], [9.621, 2.156, 21.583], [7.953, 6.118, 18.625], [7.226, 7.399, 23.592], [0.536, 7.399, 22.065], [8.371, 9.149, 23.167], [1.976, 7.397, 23.591], [9.62, 9.158, 21.581], [9.619, 5.658, 21.582], [4.549, 9.289, 19.378], [7.929, 9.735, 15.999], [0.444, 3.9, 19.935], [3.623, 1.501, 15.883], [1.648, 5.647, 21.778], [3.593, 4.241, 14.652], [5.785, 7.399, 22.067], [0.181, 9.17, 17.747], [5.785, 0.398, 22.066], [3.282, 3.681, 19.363], [6.898, 5.648, 21.781], [9.667, 7.404, 23.538], [2.713, 8.858, 18.593], [3.121, 2.148, 23.169], [4.37, 2.154, 21.584], [4.416, 3.903, 23.54], [4.416, 0.4, 23.539], [4.369, 5.657, 21.583], [9.383, 3.34, 13.064], [0.271, 5.447, 17.709], [0.932, 8.742, 12.221], [9.95, 6.764, 14.288], [5.729, 9.285, 17.851], [10.104, 9.022, 15.342], [5.204, 0.324, 15.729], [6.978, 10.389, 14.058], [9.912, 4.52, 15.126], [4.205, 5.833, 10.525], [9.131, 9.177, 19.37], [4.314, 7.422, 16.524], [3.816, 6.151, 14.893], [7.596, 4.3, 16.153], [8.159, 6.902, 12.694], [1.717, 6.85, 14.037]]}, "run_times": ["melt and quench of 2 cells with the learned potential PET-MAD, 64 runs (160 atoms): 1,929 to 5,325 s each on 4 vCPUs (AMD EPYC, Intel Xeon).", "r²SCAN relaxation, 127 runs (160 atoms): 106 to 887 s each on 16 vCPUs (AMD EPYC, Intel Xeon).", "HSE06 single point, 4 runs (160 atoms): 398 to 723 s each on 16 vCPUs (AMD EPYC, Intel Xeon)."]}